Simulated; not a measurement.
{"formula": "Nb14MoSn", "space_group": "P4/mmm", "property": "Mössbauer parameters", "of": {"nucleus": "119Sn"}, "method": {"name": "r²SCAN", "program": "dft", "known_error": "In our tests its isomer shifts missed 27 measured ones by 0.12 mm/s on average, and its splittings were typically a quarter off, and too large for tin(II)."}, "notes": ["The parameters are for atoms at rest. Velocities are for the γ ray of 23.87 keV. The splitting has the sign of eQVzz, for the excited level's tabulated quadrupole moment Q of −132 mb (Stone, IAEA, INDC(NDS)-0833, 2021).", "The isomer shift is against CaSnO₃ or SnO₂, from the density at the nucleus by a straight line that is fitted to the measured shifts of 27 sites. How well it ranks similar crystals hasn't been tested.", "Spin–orbit coupling is left out, which can move the gradients at and beside Sn. In our tests it moved some heavy elements' by next to nothing, and Bi's in Bi₂Se₃ by over half."], "structure": {"cell": {"a": 6.618, "c": 6.606}, "sites": [["Nb", "1a", 0, 0, 0], ["Nb", "1c", 0.5, 0.5, 0], ["Nb", "2e", 0, 0.5, 0.5], ["Nb", "2f", 0, 0.5, 0], ["Nb", "8r", 0.2423, 0.2423, 0.2488], ["Mo", "1b", 0, 0, 0.5], ["Sn", "1d", 0.5, 0.5, 0.5]], "relaxed_in": "r²SCAN", "starting_structure": "a calculated one from the Alexandria database"}, "values": {"sites": {"Sn": {"isomer_shift_mm_per_s": 1.43, "quadrupole_splitting_mm_per_s": 0.02, "Vzz_1e21_V_per_m2": -0.26, "asymmetry": 0, "Vzz_axis": "along c"}}}, "ground_state": {"method": "r²SCAN", "program": "dft", "energy_above_hull_meV_per_atom": 34, "magnetic_order": "none"}, "notes_on_the_results": {"notes": ["By Löwdin's projections, Sn's valence shell holds 1.20 s and 2.99 p electrons, of which the p orbital along the axis of Vzz holds 1.00 electrons, and the two across it 0.99 each on average. These counts move charge from anions to cations, so they compare only between sites with like neighbours, and to about 0.03 electron. In our tests an imbalance of under 0.2 electron followed the gradient poorly. In a few test crystals an s electron was worth about +3.6 mm/s of shift, and a p electron −0.4."]}, "run_times": {"this_property": ["r²SCAN single point with electric field gradients (16 atoms, 640 k-points): 9 s on 16 vCPUs (AMD EPYC).", "r²SCAN single point with electric field gradients (16 atoms, 320 k-points): 24 s on 4 vCPUs (AMD EPYC).", "r²SCAN single point (16 atoms, 686 k-points): 20 s on 16 vCPUs (AMD EPYC).", "Together these used 9.3 vCPU-minutes."]}}